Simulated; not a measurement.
{"formula": "Sc6Cu2Al", "space_group": "Immm", "property": "relaxed structure and formation energy", "method": {"name": "r²SCAN", "program": "dft", "known_error": "On alloys and other crystals with few anions or none in our tests, it missed measured formation enthalpies by 0.05 eV per atom and volumes by 1.5% on average. Its competing phases and elements may have used any of our builds. Put on one zero, their energies agreed within 0.13 meV per atom in nine of ten, but about one magnetic run in fifty ended in another state."}, "notes": ["A learned potential took the relaxation's first steps, and DFT finished it. No distortion of lower symmetry was looked for, except any that an order of spins or orbitals brings, so the crystal may be unstable against one.", "The hull is built from a list of measured and predicted phases of these elements, in the same method. Most of those were relaxed by a learned potential and then loosely by DFT, which in a few left the potential's cell as it was.", "In our tests the cohesive energies of 22 transition metals missed by 0.4 eV per atom on average, and a compound carries its elements' errors in proportion.", "The states at the Fermi level are averaged over about 0.1 eV.", "A label such as Sc1 counts that element's sites, in the structure's order.", "The formation energy is relative to hcp Sc (ferromagnetic in r²SCAN, unlike the real metal; the moments lower that metal by about 40 meV per Sc atom), fcc Cu and fcc Al.", "Our list of phases has no other structure of this formula, so none was compared."], "caution": "Some of these results are doubtful; see the notes after them.", "values": {"formation_energy_eV_per_atom": -0.231, "energy_above_hull_meV_per_atom": 31, "cohesive_energy_eV_per_atom": 4.18, "band_gap_eV": 0.0, "states_at_fermi_level_per_eV_per_atom": 0.8, "unenhanced_sommerfeld_coefficient_mJ_per_K2_per_mol_of_atoms": 1.88, "density_g_per_cm3": 3.81, "volume_Å3_per_atom": 20.55, "magnetic_order": "ferromagnetic", "kind_of_order_is_decided_in_this_method": false, "net_moment_μB_per_formula_unit": 0.46, "dimensions_of_bonding": 3, "is_polar": false, "nearest_neighbours_Å": {"Cu–Cu": 2.39, "Sc–Cu": 2.59, "Sc–Al": 2.86}, "neighbours": {"Sc1": "3 Cu (1 at 2.62 and 2 at 2.83 Å), 1 Al at 3.07 Å and 9 Sc at 3.25 to 3.40 Å", "Sc2": "2 Cu at 2.59 and 2.89 Å, 2 Al at 2.86 and 3.05 Å and 9 Sc at 3.25 to 3.63 Å", "Sc3": "3 Cu (2 at 2.82 and 1 at 2.96 Å), 2 Al at 3.00 and 3.42 Å and 9 Sc at 3.25 to 3.40 Å", "Cu1": "1 Cu at 2.50 Å, 8 Sc (2 at 2.59, 4 at 2.83 and 2 at 2.96 Å) and 1 Al at 3.17 Å", "Cu2": "1 Cu at 2.39 Å and 8 Sc (2 at 2.62, 4 at 2.82 and 2 at 2.89 Å)", "Al1": "8 Sc (4 at 2.86 and 4 at 3.00 Å) and 2 Cu at 3.17 Å", "Al2": "12 Sc (4 at 3.05, 4 at 3.07 and 4 at 3.42 Å) [icosahedron]"}, "lowest_mixture_of_other_formulas": [{"formula": "Sc2Cu", "space_group": "Pnma", "share_of_atoms": 0.667, "formation_energy_eV_per_atom": -0.205, "structure_is_by_analogy": true}, {"formula": "Sc2Al", "space_group": "P6_3/mmc", "share_of_atoms": 0.333, "formation_energy_eV_per_atom": -0.376, "structure_is_from": "the Materials Project"}], "energy_above_that_mixture_meV_per_atom": 31}, "structure": {"cell": {"a": 8.839, "b": 8.983, "c": 9.316}, "sites": [["Sc", "8l", 0, 0.2132, 0.1796], ["Sc", "8m", 0.2947, 0, 0.2371], ["Sc", "8n", 0.3161, 0.2806, 0], ["Cu", "4e", 0.1414, 0, 0], ["Cu", "4i", 0, 0, 0.3719], ["Al", "2b", 0, 0.5, 0.5], ["Al", "2d", 0.5, 0, 0.5]], "relaxed_in": "r²SCAN", "before_relaxation": {"source": "a calculated one from the Alexandria database", "space_group": "Immm", "cell": {"a": 8.814, "b": 9.069, "c": 9.302}, "sites": [["Sc", "8l", 0, 0.2177, 0.1797], ["Sc", "8m", 0.2939, 0, 0.2407], ["Sc", "8n", 0.3167, 0.2756, 0], ["Cu", "4e", 0.1422, 0, 0], ["Cu", "4i", 0, 0, 0.3712], ["Al", "2b", 0, 0.5, 0.5], ["Al", "2d", 0.5, 0, 0.5]]}}, "notes_on_the_results": {"notes": ["The relaxed crystal is itself among the listed phases, one from Alexandria.", "The magnetic order is undecided, since the lowest states are too close to rank with confidence. DFT often gives a metal weak moments that the real one lacks, so this one's may not be real."]}, "run_times": {"relaxation_and_ground_state": ["The learned potential PET-MAD, first guess at the structure, which DFT may not use (18 atoms): 10 s on 4 vCPUs (AMD EPYC).", "r²SCAN single point, 2 runs (18 atoms): 21 s (5×5×5 k-mesh, light settings) and 41 s (3×3×3 k-mesh, spin-polarised) on 4 vCPUs (AMD EPYC).", "r²SCAN single point, 11 runs: from 8 s (18 atoms, 5×5×5 k-mesh, spin-polarised, light settings) to 2.2 min (36 atoms, 72 k-points, spin-polarised, light settings) on 16 vCPUs (AMD EPYC), summing to 7.5 min.", "r²SCAN relaxation (18 atoms, 108 k-points, spin-polarised, 5 steps): 57 s on 16 vCPUs (AMD EPYC).", "r²SCAN single point with band energies (18 atoms, 256 k-points, bands at 102 k-points, spin-polarised): 67 s on 16 vCPUs (AMD EPYC).", "Together these used 2.6 vCPU-hours."]}}